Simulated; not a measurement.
{"series": "dissociative adsorption, as the site changes (reaction: Ge₂H₆(g) → Ge₂H₅* + H*; crystal: Si; face: (001)-2×1 with rebonded SB steps; cover of the other sites: none)", "what_changes": "the site", "about": "These values are gathered from the members' own records, and the series may have further members that aren't given here. A pair of members is compared in the methods that have both. The methods disagree on it if two put it in opposite orders, each by more than any stated margin, and it's otherwise too close to tell if one is within that margin. Signs are counted likewise. A percentage is null where the mean size is within the margin. Agreement between methods doesn't show that they're right.", "quantities": [{"quantity": "the barrier from the lowest earlier minimum on the surface to the saddle, in eV", "methods_and_checks": ["Plane-wave PAW DFT on slabs in the DFT code, with no zero-point terms. A learned potential proposed the structures, r²SCAN+rVV10 converged them, and any other method is a single point on those. This sort of step missed our check against measurements. Against 3 measured activation energies of hydrides' and HCl's sticking on Si(001) and Ge(001), with zero-point terms added and the lowest of our mechanisms for each, r²SCAN+rVV10 was off by 0.33 eV on average (98% of their mean size), and too low in each. On the same structures the error was 0.26 eV (77%) in HSE06-D3(BJ), 0.21 eV (62%) in rev-vdW-DF2, 0.19 eV (57%) in RPBE. An apparent activation energy of sticking is only a rough measure of the saddle's energy from the gas. RPBE has no dispersion term, so can put a state that dispersion binds, as it does a large adsorbed molecule, far too high. The methods' agreement is therefore also counted without it."], "members": [{"member": "at the two atoms of the upper terrace's last dimer (bare Si and bare Si)", "note": "Its own record lists a doubt.", "r²SCAN+rVV10": 0.47, "HSE06-D3(BJ)": 0.5, "rev-vdW-DF2": 0.47, "RPBE": 0.16}, {"member": "at two neighbouring rebonded atoms at a step's foot (bare Si and bare Si)", "note": "Its own record lists a doubt.", "r²SCAN+rVV10": 0.18, "HSE06-D3(BJ)": 0.26, "rev-vdW-DF2": 0.15, "RPBE": 0.31}], "agreement": {"margin": 0.03, "all methods but RPBE": {"on_each_member's_sign": {"agree": 2, "disagree": 0}, "on_each_pair's_order": {"agree": 1, "disagree": 0}}, "all methods": {"on_each_member's_sign": {"agree": 2, "disagree": 0}, "on_each_pair's_order": {"agree": 0, "disagree": 1}}, "HSE06-D3(BJ) against r²SCAN+rVV10": {"on_each_member's_sign": {"agree": 2, "disagree": 0}, "on_each_pair's_order": {"agree": 1, "disagree": 0}, "mean_difference": 0.055, "mean_absolute_difference_as_percent_of_the_mean_size": 16.9, "mean_absolute_difference_in_changes_between_members_as_percent_of_their_mean_size": 17.2}, "rev-vdW-DF2 against r²SCAN+rVV10": {"on_each_member's_sign": {"agree": 2, "disagree": 0}, "on_each_pair's_order": {"agree": 1, "disagree": 0}, "mean_difference": -0.015, "mean_absolute_difference_as_percent_of_the_mean_size": 4.6, "mean_absolute_difference_in_changes_between_members_as_percent_of_their_mean_size": 10.3}, "RPBE against r²SCAN+rVV10": {"on_each_member's_sign": {"agree": 2, "disagree": 0}, "on_each_pair's_order": {"agree": 0, "disagree": 1}, "mean_difference": -0.09, "mean_absolute_difference_as_percent_of_the_mean_size": 67.7, "mean_absolute_difference_in_changes_between_members_as_percent_of_their_mean_size": 151.7}}}, {"quantity": "the largest rise on the whole way from the reactants to the products, any desorption included, in eV", "methods_and_checks": ["Plane-wave PAW DFT on slabs in the DFT code, with no zero-point terms. A learned potential proposed the structures, r²SCAN+rVV10 converged them, and any other method is a single point on those. This sort of step missed our check against measurements. Against 3 measured activation energies of hydrides' and HCl's sticking on Si(001) and Ge(001), with zero-point terms added and the lowest of our mechanisms for each, r²SCAN+rVV10 was off by 0.33 eV on average (98% of their mean size), and too low in each. On the same structures the error was 0.26 eV (77%) in HSE06-D3(BJ), 0.21 eV (62%) in rev-vdW-DF2, 0.19 eV (57%) in RPBE. An apparent activation energy of sticking is only a rough measure of the saddle's energy from the gas. RPBE has no dispersion term, so can put a state that dispersion binds, as it does a large adsorbed molecule, far too high. The methods' agreement is therefore also counted without it."], "members": [{"member": "at the two atoms of the upper terrace's last dimer (bare Si and bare Si)", "note": "Its own record lists a doubt.", "r²SCAN+rVV10": 0.47, "HSE06-D3(BJ)": 0.5, "rev-vdW-DF2": 0.47, "RPBE": 0.21}, {"member": "at two neighbouring rebonded atoms at a step's foot (bare Si and bare Si)", "note": "Its own record lists a doubt.", "r²SCAN+rVV10": 0.18, "HSE06-D3(BJ)": 0.26, "rev-vdW-DF2": 0.15, "RPBE": 0.31}], "agreement": {"margin": 0.03, "all methods but RPBE": {"on_each_member's_sign": {"agree": 2, "disagree": 0}, "on_each_pair's_order": {"agree": 1, "disagree": 0}}, "all methods": {"on_each_member's_sign": {"agree": 2, "disagree": 0}, "on_each_pair's_order": {"agree": 0, "disagree": 1}}, "HSE06-D3(BJ) against r²SCAN+rVV10": {"on_each_member's_sign": {"agree": 2, "disagree": 0}, "on_each_pair's_order": {"agree": 1, "disagree": 0}, "mean_difference": 0.055, "mean_absolute_difference_as_percent_of_the_mean_size": 16.9, "mean_absolute_difference_in_changes_between_members_as_percent_of_their_mean_size": 17.2}, "rev-vdW-DF2 against r²SCAN+rVV10": {"on_each_member's_sign": {"agree": 2, "disagree": 0}, "on_each_pair's_order": {"agree": 1, "disagree": 0}, "mean_difference": -0.015, "mean_absolute_difference_as_percent_of_the_mean_size": 4.6, "mean_absolute_difference_in_changes_between_members_as_percent_of_their_mean_size": 10.3}, "RPBE against r²SCAN+rVV10": {"on_each_member's_sign": {"agree": 2, "disagree": 0}, "on_each_pair's_order": {"agree": 0, "disagree": 1}, "mean_difference": -0.065, "mean_absolute_difference_as_percent_of_the_mean_size": 60.0, "mean_absolute_difference_in_changes_between_members_as_percent_of_their_mean_size": 134.5}}}, {"quantity": "the saddle's energy from the gas, in eV", "methods_and_checks": ["Plane-wave PAW DFT on slabs in the DFT code, with no zero-point terms. A learned potential proposed the structures, r²SCAN+rVV10 converged them, and any other method is a single point on those. This sort of step missed our check against measurements. Against 3 measured activation energies of hydrides' and HCl's sticking on Si(001) and Ge(001), with zero-point terms added and the lowest of our mechanisms for each, r²SCAN+rVV10 was off by 0.33 eV on average (98% of their mean size), and too low in each. On the same structures the error was 0.26 eV (77%) in HSE06-D3(BJ), 0.21 eV (62%) in rev-vdW-DF2, 0.19 eV (57%) in RPBE. An apparent activation energy of sticking is only a rough measure of the saddle's energy from the gas. RPBE has no dispersion term, so can put a state that dispersion binds, as it does a large adsorbed molecule, far too high. The methods' agreement is therefore also counted without it."], "members": [{"member": "at the two atoms of the upper terrace's last dimer (bare Si and bare Si)", "note": "Its own record lists a doubt.", "r²SCAN+rVV10": -0.27, "HSE06-D3(BJ)": -0.46, "rev-vdW-DF2": -0.24, "RPBE": 0.21}, {"member": "at two neighbouring rebonded atoms at a step's foot (bare Si and bare Si)", "note": "Its own record lists a doubt.", "r²SCAN+rVV10": -0.62, "HSE06-D3(BJ)": -0.77, "rev-vdW-DF2": -0.61, "RPBE": 0.26}], "agreement": {"margin": 0.03, "all methods but RPBE": {"on_each_member's_sign": {"agree": 2, "disagree": 0}, "on_each_pair's_order": {"agree": 1, "disagree": 0}}, "all methods": {"on_each_member's_sign": {"agree": 0, "disagree": 2}, "on_each_pair's_order": {"agree": 0, "disagree": 1}}, "HSE06-D3(BJ) against r²SCAN+rVV10": {"on_each_member's_sign": {"agree": 2, "disagree": 0}, "on_each_pair's_order": {"agree": 1, "disagree": 0}, "mean_difference": -0.17, "mean_absolute_difference_as_percent_of_the_mean_size": 38.2, "mean_absolute_difference_in_changes_between_members_as_percent_of_their_mean_size": 11.4}, "rev-vdW-DF2 against r²SCAN+rVV10": {"on_each_member's_sign": {"agree": 2, "disagree": 0}, "on_each_pair's_order": {"agree": 1, "disagree": 0}, "mean_difference": 0.02, "mean_absolute_difference_as_percent_of_the_mean_size": 4.5, "mean_absolute_difference_in_changes_between_members_as_percent_of_their_mean_size": 5.7}, "RPBE against r²SCAN+rVV10": {"on_each_member's_sign": {"agree": 0, "disagree": 2}, "on_each_pair's_order": {"agree": 0, "disagree": 1}, "mean_difference": 0.68, "mean_absolute_difference_as_percent_of_the_mean_size": 152.8, "mean_absolute_difference_in_changes_between_members_as_percent_of_their_mean_size": 114.3}}}, {"quantity": "the adsorption energy, in eV", "methods_and_checks": ["Plane-wave PAW DFT on slabs in the DFT code, with no zero-point terms. A learned potential proposed the structures, r²SCAN+rVV10 converged them, and any other method is a single point on those. This sort of step missed our check against measurements. Against 3 measured activation energies of hydrides' and HCl's sticking on Si(001) and Ge(001), with zero-point terms added and the lowest of our mechanisms for each, r²SCAN+rVV10 was off by 0.33 eV on average (98% of their mean size), and too low in each. On the same structures the error was 0.26 eV (77%) in HSE06-D3(BJ), 0.21 eV (62%) in rev-vdW-DF2, 0.19 eV (57%) in RPBE. An apparent activation energy of sticking is only a rough measure of the saddle's energy from the gas. RPBE has no dispersion term, so can put a state that dispersion binds, as it does a large adsorbed molecule, far too high. The methods' agreement is therefore also counted without it."], "members": [{"member": "at the two atoms of the upper terrace's last dimer (bare Si and bare Si)", "note": "Its own record lists a doubt.", "r²SCAN+rVV10": -0.74, "HSE06-D3(BJ)": -0.97, "rev-vdW-DF2": -0.71, "RPBE": 0.05}, {"member": "at two neighbouring rebonded atoms at a step's foot (bare Si and bare Si)", "note": "Its own record lists a doubt.", "r²SCAN+rVV10": -0.8, "HSE06-D3(BJ)": -1.04, "rev-vdW-DF2": -0.76, "RPBE": -0.05}], "agreement": {"margin": 0.03, "all methods but RPBE": {"on_each_member's_sign": {"agree": 2, "disagree": 0}, "on_each_pair's_order": {"agree": 1, "disagree": 0}}, "all methods": {"on_each_member's_sign": {"agree": 1, "disagree": 1}, "on_each_pair's_order": {"agree": 1, "disagree": 0}}, "HSE06-D3(BJ) against r²SCAN+rVV10": {"on_each_member's_sign": {"agree": 2, "disagree": 0}, "on_each_pair's_order": {"agree": 1, "disagree": 0}, "mean_difference": -0.235, "mean_absolute_difference_as_percent_of_the_mean_size": 30.5, "mean_absolute_difference_in_changes_between_members_as_percent_of_their_mean_size": 16.7}, "rev-vdW-DF2 against r²SCAN+rVV10": {"on_each_member's_sign": {"agree": 2, "disagree": 0}, "on_each_pair's_order": {"agree": 1, "disagree": 0}, "mean_difference": 0.035, "mean_absolute_difference_as_percent_of_the_mean_size": 4.5, "mean_absolute_difference_in_changes_between_members_as_percent_of_their_mean_size": 16.7}, "RPBE against r²SCAN+rVV10": {"on_each_member's_sign": {"agree": 1, "disagree": 1}, "on_each_pair's_order": {"agree": 1, "disagree": 0}, "mean_difference": 0.77, "mean_absolute_difference_as_percent_of_the_mean_size": 100.0, "mean_absolute_difference_in_changes_between_members_as_percent_of_their_mean_size": 66.7}}}, {"quantity": "the reaction energy, in eV", "methods_and_checks": ["Plane-wave PAW DFT on slabs in the DFT code, with no zero-point terms. A learned potential proposed the structures, r²SCAN+rVV10 converged them, and any other method is a single point on those. This sort of step missed our check against measurements. Against 3 measured activation energies of hydrides' and HCl's sticking on Si(001) and Ge(001), with zero-point terms added and the lowest of our mechanisms for each, r²SCAN+rVV10 was off by 0.33 eV on average (98% of their mean size), and too low in each. On the same structures the error was 0.26 eV (77%) in HSE06-D3(BJ), 0.21 eV (62%) in rev-vdW-DF2, 0.19 eV (57%) in RPBE. An apparent activation energy of sticking is only a rough measure of the saddle's energy from the gas. RPBE has no dispersion term, so can put a state that dispersion binds, as it does a large adsorbed molecule, far too high. The methods' agreement is therefore also counted without it."], "members": [{"member": "at the two atoms of the upper terrace's last dimer (bare Si and bare Si)", "note": "Its own record lists a doubt.", "r²SCAN+rVV10": -2.44, "HSE06-D3(BJ)": -2.63, "rev-vdW-DF2": -2.24, "RPBE": -1.71}, {"member": "at two neighbouring rebonded atoms at a step's foot (bare Si and bare Si)", "note": "Its own record lists a doubt.", "r²SCAN+rVV10": -3.07, "HSE06-D3(BJ)": -3.28, "rev-vdW-DF2": -2.8, "RPBE": -2.13}], "agreement": {"margin": 0.03, "all methods but RPBE": {"on_each_member's_sign": {"agree": 2, "disagree": 0}, "on_each_pair's_order": {"agree": 1, "disagree": 0}}, "all methods": {"on_each_member's_sign": {"agree": 2, "disagree": 0}, "on_each_pair's_order": {"agree": 1, "disagree": 0}}, "HSE06-D3(BJ) against r²SCAN+rVV10": {"on_each_member's_sign": {"agree": 2, "disagree": 0}, "on_each_pair's_order": {"agree": 1, "disagree": 0}, "mean_difference": -0.2, "mean_absolute_difference_as_percent_of_the_mean_size": 7.3, "mean_absolute_difference_in_changes_between_members_as_percent_of_their_mean_size": 3.2}, "rev-vdW-DF2 against r²SCAN+rVV10": {"on_each_member's_sign": {"agree": 2, "disagree": 0}, "on_each_pair's_order": {"agree": 1, "disagree": 0}, "mean_difference": 0.235, "mean_absolute_difference_as_percent_of_the_mean_size": 8.5, "mean_absolute_difference_in_changes_between_members_as_percent_of_their_mean_size": 11.1}, "RPBE against r²SCAN+rVV10": {"on_each_member's_sign": {"agree": 2, "disagree": 0}, "on_each_pair's_order": {"agree": 1, "disagree": 0}, "mean_difference": 0.835, "mean_absolute_difference_as_percent_of_the_mean_size": 30.3, "mean_absolute_difference_in_changes_between_members_as_percent_of_their_mean_size": 33.3}}}]}